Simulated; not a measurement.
{"series": "Responses to fields and strains: Fluorite oxides with 1 Sr on cation sites and 1 anion vacancy, in a cell of 32 formula units, as a (111) film at +1% strain", "what_changes": "the host", "about": "These values are gathered from the members' own records, and the series may have further members that aren't given here. A pair of members is compared in the methods that have both. The methods disagree on it if two put it in opposite orders, each by more than any stated margin, and it's otherwise too close to tell if one is within that margin. Signs are counted likewise. A percentage is null where the mean size is within the margin. Agreement between methods doesn't show that they're right.", "quantities": [{"quantity": "the polar phase's static permittivity normal to the film", "methods_and_checks": ["DFT, for one domain at 0 K, from structures that the learned potential PET-MAD proposed. Each functional has its own relaxations. Against measurements, the static permittivity of stress-free cells in r²SCAN+rVV10 had errors of −31 to +145% (8 values) in HfO2 and its alloys and −11 to +27% (6 values) in ZrO2 and its alloys."], "members": [{"member": "Hf0.5Zr0.5O2", "r²SCAN+rVV10": 23.6, "r²SCAN": 24.4, "PBEsol": 25.0, "LDA": 23.5}, {"member": "HfO2", "r²SCAN+rVV10": 21.4, "r²SCAN": 22.2, "PBEsol": 22.8, "LDA": 21.6}, {"member": "ZrO2", "r²SCAN+rVV10": 26.0, "r²SCAN": 26.9, "PBEsol": 27.3, "LDA": 25.6}], "agreement": {"margin": 0.3, "all methods": {"on_each_member's_sign": {"agree": 3, "disagree": 0}, "on_each_pair's_order": {"agree": 3, "disagree": 0}}, "r²SCAN against r²SCAN+rVV10": {"on_each_member's_sign": {"agree": 3, "disagree": 0}, "on_each_pair's_order": {"agree": 3, "disagree": 0}, "mean_difference": 0.833, "mean_absolute_difference_as_percent_of_the_mean_size": 3.5, "mean_absolute_difference_in_changes_between_members_as_percent_of_their_mean_size": 2.2}, "PBEsol against r²SCAN+rVV10": {"on_each_member's_sign": {"agree": 3, "disagree": 0}, "on_each_pair's_order": {"agree": 3, "disagree": 0}, "mean_difference": 1.37, "mean_absolute_difference_as_percent_of_the_mean_size": 5.8, "mean_absolute_difference_in_changes_between_members_as_percent_of_their_mean_size": 2.2}, "LDA against r²SCAN+rVV10": {"on_each_member's_sign": {"agree": 3, "disagree": 0}, "on_each_pair's_order": {"agree": 3, "disagree": 0}, "mean_difference": -0.1, "mean_absolute_difference_as_percent_of_the_mean_size": 1.0, "mean_absolute_difference_in_changes_between_members_as_percent_of_their_mean_size": 13.0}}}, {"quantity": "the polar phase's e33, in C/m²", "methods_and_checks": ["DFT, for one domain at 0 K, from structures that the learned potential PET-MAD proposed. Each functional has its own relaxations. Signs are for an axis along the polarisation, as counted from the fluorite structure. This quantity wasn't checked against measurements in HfO2 or ZrO2."], "members": [{"member": "Hf0.5Zr0.5O2", "r²SCAN+rVV10": -1.37, "r²SCAN": -1.26, "PBEsol": -1.28, "LDA": -1.43}, {"member": "HfO2", "r²SCAN+rVV10": -1.32, "r²SCAN": -1.26, "PBEsol": -1.24, "LDA": -1.33}, {"member": "ZrO2", "r²SCAN+rVV10": -1.46, "r²SCAN": -1.31, "PBEsol": -1.35, "LDA": -1.54}], "agreement": {"margin": 0.015, "all methods": {"on_each_member's_sign": {"agree": 3, "disagree": 0}, "on_each_pair's_order": {"agree": 2, "disagree": 0, "too_close_to_tell": 1}}, "r²SCAN against r²SCAN+rVV10": {"on_each_member's_sign": {"agree": 3, "disagree": 0}, "on_each_pair's_order": {"agree": 2, "disagree": 0, "too_close_to_tell": 1}, "mean_difference": 0.107, "mean_absolute_difference_as_percent_of_the_mean_size": 7.7, "mean_absolute_difference_in_changes_between_members_as_percent_of_their_mean_size": 64.3}, "PBEsol against r²SCAN+rVV10": {"on_each_member's_sign": {"agree": 3, "disagree": 0}, "on_each_pair's_order": {"agree": 3, "disagree": 0}, "mean_difference": 0.0933, "mean_absolute_difference_as_percent_of_the_mean_size": 6.7, "mean_absolute_difference_in_changes_between_members_as_percent_of_their_mean_size": 21.4}, "LDA against r²SCAN+rVV10": {"on_each_member's_sign": {"agree": 3, "disagree": 0}, "on_each_pair's_order": {"agree": 3, "disagree": 0}, "mean_difference": -0.05, "mean_absolute_difference_as_percent_of_the_mean_size": 3.6, "mean_absolute_difference_in_changes_between_members_as_percent_of_their_mean_size": 50.0}}}, {"quantity": "the polar phase's d33 with its plane clamped, in pm/V", "methods_and_checks": ["DFT, for one domain at 0 K, from structures that the learned potential PET-MAD proposed. Each functional has its own relaxations. Signs are for an axis along the polarisation, as counted from the fluorite structure. This quantity wasn't checked against measurements in HfO2 or ZrO2."], "members": [{"member": "Hf0.5Zr0.5O2", "r²SCAN+rVV10": -1.99, "r²SCAN": -2.28, "PBEsol": -1.83, "LDA": -1.4}, {"member": "HfO2", "r²SCAN+rVV10": -1.81, "r²SCAN": -2.17, "PBEsol": -1.73, "LDA": -1.31}, {"member": "ZrO2", "r²SCAN+rVV10": -2.07, "r²SCAN": -2.34, "PBEsol": -1.87, "LDA": -1.38}], "agreement": {"margin": 0.05, "all methods": {"on_each_member's_sign": {"agree": 3, "disagree": 0}, "on_each_pair's_order": {"agree": 2, "disagree": 0, "too_close_to_tell": 1}}, "r²SCAN against r²SCAN+rVV10": {"on_each_member's_sign": {"agree": 3, "disagree": 0}, "on_each_pair's_order": {"agree": 3, "disagree": 0}, "mean_difference": -0.307, "mean_absolute_difference_as_percent_of_the_mean_size": 15.7, "mean_absolute_difference_in_changes_between_members_as_percent_of_their_mean_size": 34.6}, "PBEsol against r²SCAN+rVV10": {"on_each_member's_sign": {"agree": 3, "disagree": 0}, "on_each_pair's_order": {"agree": 2, "disagree": 0, "too_close_to_tell": 1}, "mean_difference": 0.147, "mean_absolute_difference_as_percent_of_the_mean_size": 7.5, "mean_absolute_difference_in_changes_between_members_as_percent_of_their_mean_size": 46.2}, "LDA against r²SCAN+rVV10": {"on_each_member's_sign": {"agree": 3, "disagree": 0}, "on_each_pair's_order": {"agree": 2, "disagree": 0, "too_close_to_tell": 1}, "mean_difference": 0.593, "mean_absolute_difference_as_percent_of_the_mean_size": 30.3, "mean_absolute_difference_in_changes_between_members_as_percent_of_their_mean_size": 73.1}}}, {"quantity": "the tetragonal phase's static permittivity normal to the film, with its fourfold axis at about 55° to the film's normal", "methods_and_checks": ["DFT, for one domain at 0 K, from structures that the learned potential PET-MAD proposed. Each functional has its own relaxations. Against measurements, the static permittivity of stress-free cells in r²SCAN+rVV10 had errors of −31 to +145% (8 values) in HfO2 and its alloys and −11 to +27% (6 values) in ZrO2 and its alloys."], "members": [{"member": "Hf0.5Zr0.5O2", "note": "In every method the tetragonal cell has distorted with the cell's own period, and only 59 to 77% of the Hf and Zr that could have eight bonds keep them. That can halve its permittivity.", "r²SCAN+rVV10": 38.0, "r²SCAN": 41.6, "PBEsol": 38.6, "LDA": 34.1}, {"member": "HfO2", "note": "In every method the tetragonal cell has distorted with the cell's own period, and only 18 to 26% of the Hf and Zr that could have eight bonds keep them. That can halve its permittivity.", "r²SCAN+rVV10": 23.5, "r²SCAN": 24.1, "PBEsol": 24.6, "LDA": 23.7}, {"member": "ZrO2", "note": "In r²SCAN and PBEsol the tetragonal cell has distorted with the cell's own period, and only 48 to 52% of the Hf and Zr that could have eight bonds keep them. That can halve its permittivity. The other methods are in a less distorted form.", "r²SCAN+rVV10": 36.1, "r²SCAN": 35.0, "PBEsol": 36.4, "LDA": 34.5}], "agreement": {"margin": 0.3, "all methods": {"on_each_member's_sign": {"agree": 3, "disagree": 0}, "on_each_pair's_order": {"agree": 2, "disagree": 1}}, "r²SCAN against r²SCAN+rVV10": {"on_each_member's_sign": {"agree": 3, "disagree": 0}, "on_each_pair's_order": {"agree": 3, "disagree": 0}, "mean_difference": 1.03, "mean_absolute_difference_as_percent_of_the_mean_size": 5.4, "mean_absolute_difference_in_changes_between_members_as_percent_of_their_mean_size": 32.4}, "PBEsol against r²SCAN+rVV10": {"on_each_member's_sign": {"agree": 3, "disagree": 0}, "on_each_pair's_order": {"agree": 3, "disagree": 0}, "mean_difference": 0.667, "mean_absolute_difference_as_percent_of_the_mean_size": 2.0, "mean_absolute_difference_in_changes_between_members_as_percent_of_their_mean_size": 5.5}, "LDA against r²SCAN+rVV10": {"on_each_member's_sign": {"agree": 3, "disagree": 0}, "on_each_pair's_order": {"agree": 2, "disagree": 1}, "mean_difference": -1.77, "mean_absolute_difference_as_percent_of_the_mean_size": 5.8, "mean_absolute_difference_in_changes_between_members_as_percent_of_their_mean_size": 28.3}}}, {"quantity": "the monoclinic phase's static permittivity normal to the film, with its long axis (when stress-free) at about 55° to the film's normal, its twofold axis at about 55° to the film's normal and the normal within its obtuse angle", "methods_and_checks": ["DFT, for one domain at 0 K, from structures that the learned potential PET-MAD proposed. Each functional has its own relaxations. Against measurements, the static permittivity of stress-free cells in r²SCAN+rVV10 had errors of −31 to +145% (8 values) in HfO2 and its alloys and −11 to +27% (6 values) in ZrO2 and its alloys."], "members": [{"member": "Hf0.5Zr0.5O2", "r²SCAN+rVV10": 21.5, "r²SCAN": 21.9, "PBEsol": 22.2, "LDA": 20.9}, {"member": "HfO2", "r²SCAN+rVV10": 20.2, "r²SCAN": 20.6, "PBEsol": 21.0, "LDA": 19.9}, {"member": "ZrO2", "r²SCAN+rVV10": 23.1, "r²SCAN": 23.5, "PBEsol": 23.7, "LDA": 22.0}], "agreement": {"margin": 0.2, "all methods": {"on_each_member's_sign": {"agree": 3, "disagree": 0}, "on_each_pair's_order": {"agree": 3, "disagree": 0}}, "r²SCAN against r²SCAN+rVV10": {"on_each_member's_sign": {"agree": 3, "disagree": 0}, "on_each_pair's_order": {"agree": 3, "disagree": 0}, "mean_difference": 0.4, "mean_absolute_difference_as_percent_of_the_mean_size": 1.9, "mean_absolute_difference_in_changes_between_members_as_percent_of_their_mean_size": 0.0}, "PBEsol against r²SCAN+rVV10": {"on_each_member's_sign": {"agree": 3, "disagree": 0}, "on_each_pair's_order": {"agree": 3, "disagree": 0}, "mean_difference": 0.7, "mean_absolute_difference_as_percent_of_the_mean_size": 3.2, "mean_absolute_difference_in_changes_between_members_as_percent_of_their_mean_size": 6.9}, "LDA against r²SCAN+rVV10": {"on_each_member's_sign": {"agree": 3, "disagree": 0}, "on_each_pair's_order": {"agree": 3, "disagree": 0}, "mean_difference": -0.667, "mean_absolute_difference_as_percent_of_the_mean_size": 3.1, "mean_absolute_difference_in_changes_between_members_as_percent_of_their_mean_size": 27.6}}}]}